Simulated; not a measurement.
{"formula": "AgCu2O2(SO4)2", "space_group": "C2/m", "property": "surface energy and work function", "of": {"face": "(0 0 1)", "termination": "half a plane of AgO2, with S at 1.43 Å beneath it as cut"}, "method": {"name": "r²SCAN on a slab", "program": "dft", "known_error": "In our r²SCAN tests on four faces of Fe and Ni, work functions were 0.25 to 1.0 eV too low, and Fe's mean surface energy matched measurement; other magnets' are untested."}, "notes": ["The slab was started in the crystal's magnetic order, and no other was tried at the face.", "The surface stress is rough: in our test on one face of a metal, it went from 0.8 to 1.9 N/m with the mesh and the thickness.", "The moments are sizes, for each element's outermost atoms, however deep those lie. Each is within a sphere whose radius is about 0.4 of its atom's shortest bond, so a change in that bond at the face changes the value by that alone.", "The cut leaves half of one plane on each side, and a face that ends in a whole plane can have very different values.", "The cut breaks 15.6 Ag–O (2.55 to 2.78 Å) bonds per nm², for the two new faces together.", "The slab is bare and stoichiometric. A learned potential (PET-OMat) chose its cut and starting positions, from which r²SCAN relaxed it. A reconstruction may have been missed, and no other thickness was tried.", "The remaining notes are on the crystal's structure and ground state.", "r²SCAN binds monovalent Cu in oxides too weakly against divalent Cu and the metal, by about 0.1 eV for each Cu atom in our test against measurement. So it makes Cu₂O unstable against CuO and Cu, though the real one is stable.", "Without a U, r²SCAN can turn an insulating oxide or halide with moments into a metal.", "r²SCAN can give a metal moments that are too large, or that the real one lacks, and can choose the wrong order."], "caution": "Some of these results are doubtful; see the notes after them.", "values": {"surface_energy_J_per_m2": 0.28, "work_function_eV": null, "tensile_surface_stress_averaged_over_directions_N_per_m": -0.2, "outer_atoms_move_out_from_slab_middle_A": {"O": {"least": -0.11, "greatest": 0.03}, "Ag": -0.3}, "moment_within_spheres_of_topmost_atoms_μB": {"O": 0.0}, "their_moment_within_spheres_in_the_crystal_μB": {"O": 0.0}}, "structure": {"cell": {"a": 8.705, "b": 5.9, "c": 7.951, "beta": 119.39}, "sites": [["Ag", "2a", 0, 0, 0], ["Cu", "4f", 0.25, 0.25, 0.5], ["S", "4i", 0.4255, 0, 0.208], ["O", "4i", 0.1628, 0, 0.545], ["O", "4i", 0.306, 0, 0.0026], ["O", "4i", 0.3355, 0, 0.3222], ["O", "8j", 0.0421, 0.2905, 0.2568]], "relaxed_in": "r²SCAN", "starting_structure": "a calculated one from the Materials Project", "slab": {"atoms": 60, "thickness_A": 13.9, "surface_cell": {"a": 5.9, "b": 8.71, "gamma": 90.0}}}, "ground_state": {"method": "r²SCAN", "program": "dft", "energy_above_hull_meV_per_atom": 147, "magnetic_order": "ferromagnetic", "kind_of_order_is_decided_in_this_method": false}, "notes_on_the_results": {"notes": ["The crystal has next to no gap, but the slab has one of 0.28 eV, and its Fermi level is taken at the middle of that. So its levels are unreliable, and aren't given as values.", "The atoms of so soft a crystal can stay where the learned potential left them, with forces under the limit, so the outer atoms' moves are unsure.", "The remaining notes are on the crystal's structure and ground state.", "The magnetic order is undecided, since the lowest states are too close to rank with confidence."]}, "run_times": {"this_property": ["The learned potential PET-OMat, first guess at the structure, which DFT may not use (15 atoms): 19 s on 4 vCPUs (Intel Xeon).", "The learned potential PET-OMat, screening and relaxations of candidate slabs, 3 runs (at most 96 atoms): from 2.2 min (1 face) to 11 min (12 faces) on 16 vCPUs, summing to 18 min.", "r²SCAN relaxation in a fixed cell, with its SCF unconverged (60 atoms, 25 k-points, spin-polarised, cell with vacuum, 5 steps): 56 min on 16 vCPUs (AMD EPYC).", "r²SCAN relaxation in a fixed cell, unfinished (60 atoms, 25 k-points, spin-polarised, cell with vacuum): 5.0 h on 32 vCPUs (Intel Xeon).", "r²SCAN relaxation in a fixed cell, 2 runs (spin-polarised, cell with vacuum): 2.8 min (60 atoms, 35 k-points, 10 steps) and 9.3 min (90 atoms, 20 k-points, 9 steps) on 16 vCPUs.", "r²SCAN single point, 4 runs (spin-polarised): from 81 s (30 atoms, 700 k-points) to 12 min (90 atoms, 35 k-points, cell with vacuum) on 16 vCPUs, summing to 21 min.", "r²SCAN single point with band energies (60 atoms, 70 k-points, bands at 22 k-points, spin-polarised, cell with vacuum): 4.9 min on 16 vCPUs (Intel Xeon).", "Together these used 190 vCPU-hours.", "These runs were for 3 cuts of its faces together."]}}